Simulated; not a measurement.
{"formula": "YbIr3B2", "space_group": "P6/mmm", "property": "altermagnetism and spin splitting", "method": {"name": "r²SCAN", "program": "dft", "known_error": "Its classing of a given order agreed with a second analysis for all 137 antiferromagnets in our tests, so it is as sure as the calculated order and structure."}, "notes": ["These values belong to the calculated collinear order, which may well not be the real one, and another order would have others.", "The values leave out spin–orbit coupling.", "The remaining notes are on the crystal's structure and ground state.", "r²SCAN binds trivalent Yb too weakly, by about 0.6 eV for each Yb atom beyond its usual error, and divalent YbCl₂ by 0.4, in our tests against measurement. It also puts Yb's filled 4f levels too high, which narrows the gap of a compound of divalent Yb or closes it."], "caution": "The crystal's structure or ground state is in some doubt; see the notes after the results.", "values": {"is_altermagnet": false, "largest_spin_moment_within_a_sphere_μB": 0.29}, "structure": {"cell": {"a": 5.589, "c": 2.934}, "sites": [["Yb", "1a", 0, 0, 0], ["Ir", "3g", 0.5, 0, 0.5], ["B", "2c", "1/3", "2/3", 0]], "relaxed_in": "r²SCAN", "starting_structure": "a calculated one from the Materials Project"}, "ground_state": {"method": "r²SCAN", "program": "dft", "energy_above_hull_meV_per_atom": 0, "magnetic_order": "antiferromagnetic", "kind_of_order_is_decided_in_this_method": false}, "notes_on_the_results": {"notes": ["In the calculated order, spins are parallel out to 2.93 Å, and opposed in 2/3 of the Yb–Yb pairs at 5.59 Å and in none at 5.87 Å. The real crystal's pattern can be another.", "It isn't an altermagnet, since a translation takes one spin's atoms to the other's, which makes the two spins' bands the same at every k-point. None of the orders that were searched is one.", "The remaining notes are on the crystal's structure and ground state.", "The magnetic order is undecided, since the lowest states are too close to rank with confidence. DFT often gives a metal weak moments that the real one lacks, so this one's may not be real.", "Spin–orbit coupling takes the ground state's density of states at the Fermi level from 0.76 to 1.31 per eV per atom. So large a change may come from a sharp peak, and is then unreliable."]}}